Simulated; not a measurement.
{"formula": "Ba3SrTa2O9", "space_group": "P-3m1", "property": "relaxed structure and formation energy", "method": {"name": "r²SCAN", "program": "dft", "known_error": "On oxides and halides in our tests, it missed measured formation enthalpies by 0.07 eV per atom and volumes by 1% on average. Its competing phases and elements may have used any of our builds. Put on one zero, their energies agreed within 0.13 meV per atom in nine of ten, but about one magnetic run in fifty ended in another state."}, "notes": ["The values with spin–orbit coupling rest on a further run, with no atom moved. All the others leave it out.", "The hull is built from a list of measured and predicted phases of these elements, in the same method. Most of those were relaxed by a learned potential and then loosely by DFT, which in a few left the potential's cell as it was.", "In our tests the cohesive energies of 22 transition metals missed by 0.4 eV per atom on average, and a compound carries its elements' errors in proportion.", "A label such as Ba1 counts that element's sites, in the structure's order.", "The formation energy is relative to bcc Ba, fcc Sr (ferromagnetic in r²SCAN, unlike the real metal; the moments lower that metal by about 8 meV per Sr atom), bcc Ta and O₂ molecules.", "In a wide-gap oxide of Ti, V, Nb, Ta, Mo or W, the gap in r²SCAN is typically 0 to 15% below the measured edge of absorption, by our tests.", "With spin–orbit coupling a gap in r²SCAN is usually too narrow, so it needn't be nearer the real one than the gap without."], "caution": "Some of these results are doubtful; see the notes after them.", "values": {"formation_energy_eV_per_atom": -3.273, "energy_above_hull_meV_per_atom": 0, "cohesive_energy_eV_per_atom": 6.57, "band_gap_eV": 3.99, "gap_is_direct": false, "least_direct_gap_eV": 4.06, "density_g_per_cm3": 7.16, "volume_Å3_per_atom": 15.54, "magnetic_order": "none", "formation_energy_with_spin_orbit_eV_per_atom": -3.271, "band_gap_with_spin_orbit_eV": 3.88, "least_direct_gap_with_spin_orbit_eV": 3.97, "dimensions_of_bonding": 3, "is_polar": false, "nearest_neighbours_Å": {"Ta–O": 1.9, "Sr–O": 2.38, "Ba–O": 2.92}, "neighbours": {"Ba1": "12 O (6 at 2.92 and 6 at 2.98 Å) [BaO₁₂ cuboctahedron]", "Ba2": "12 O (3 at 2.92, 6 at 2.98 and 3 at 3.35 Å) [BaO₁₂ cuboctahedron]", "Sr": "6 O at 2.38 Å [SrO₆ octahedron, angles 84 to 96°]", "Ta": "6 O (3 at 1.90 and 3 at 2.13 Å) [TaO₆ octahedron, uneven bonds]", "O1": "2 Ta at 2.13 Å (180° apart) and 4 Ba (2 at 2.92 and 2 at 2.98 Å)", "O2": "1 Ta at 1.90 Å, 1 Sr at 2.38 Å and 4 Ba (1 at 2.92, 2 at 2.98 and 1 at 3.35 Å)"}, "shortest_distances_of_other_pairs_Å": {"Ba–Ta": 3.6, "Ba–Sr": 3.73}, "lowest_mixture_of_other_formulas": [{"formula": "Ba4Sr2Ta2O11", "space_group": "P1", "share_of_atoms": 0.518, "formation_energy_eV_per_atom": -3.202, "structure_is_from": "our own calculations"}, {"formula": "Ba5Ta4O15", "space_group": "P-3m1", "share_of_atoms": 0.436, "formation_energy_eV_per_atom": -3.315, "structure_is_from": "the Materials Project"}, {"formula": "Sr4Ta2O9", "space_group": "P2_1/c", "share_of_atoms": 0.045, "formation_energy_eV_per_atom": -3.276, "structure_is_from": "Alexandria"}], "energy_above_that_mixture_meV_per_atom": -18}, "measured": ["Measured on Ba3SrTa2O9 (P63/mmc): volume 16.34 Å³/atom (diffraction)."], "structure": {"cell": {"a": 5.962, "c": 7.571}, "sites": [["Ba", "1a", 0, 0, 0], ["Ba", "2d", "1/3", "2/3", 0.3108], ["Sr", "1b", 0, 0, 0.5], ["Ta", "2d", "1/3", "2/3", 0.8354], ["O", "3e", 0.5, 0, 0], ["O", "6i", 0.1781, 0.8219, 0.7001]], "relaxed_in": "r²SCAN", "before_relaxation": {"source": "a calculated one from the Materials Project", "space_group": "P-3m1", "cell": {"a": 5.972, "c": 7.552}, "sites": [["Ba", "1a", 0, 0, 0], ["Ba", "2d", "1/3", "2/3", 0.3138], ["Sr", "1b", 0, 0, 0.5], ["Ta", "2d", "1/3", "2/3", 0.8354], ["O", "3e", 0.5, 0, 0], ["O", "6i", 0.1789, 0.8211, 0.6992]]}}, "notes_on_the_results": {"notes": ["A learned potential took the relaxation's first steps, and DFT finished it. Its relaxation looked for no distortion of lower symmetry, except any that an order of spins or orbitals brings. A separate calculation of its harmonic phonons, in the same method, gave an imaginary mode. That may mean that the crystal would distort at 0 K. These values are for the structure as given.", "Through its 12 O, Ba1 shares faces with 6 Ba, 2 Sr and 6 Ta, and corners with 12 Ba. Through its 12 O, Ba2 shares faces with 6 Ba, 3 Sr and 5 Ta, and corners with 12 Ba. Through its 6 O, Sr shares faces with 8 Ba, and corners with 6 Ta. Through its 6 O, Ta shares faces with 8 Ba, and corners with 3 Sr and 3 Ta (Ta–O–Ta 180°).", "Another structure of this formula, a measured one (COD 2020162) in space group P6_3/m, lies 2 meV per atom below the crystal, which counts as a tie, and its volume is about 6% larger.", "The relaxed crystal is itself among the listed phases, one from the Materials Project, and the Materials Project or the COD lists a sample in its space group.", "No moments survive from a start with parallel spins.", "The band gap is indirect, from A to Γ. The least direct gap lies at Γ."]}, "run_times": {"relaxation_and_ground_state": ["r²SCAN single point, 3 runs (15 atoms): from 6 s (36 k-points) to 15 s (240 k-points) on 4 vCPUs (AMD EPYC), summing to 31 s.", "r²SCAN relaxation (15 atoms, 36 k-points, 6 steps): 8 s on 4 vCPUs (AMD EPYC).", "r²SCAN single point with band energies, 2 runs (15 atoms, 48 k-points): 6 s (bands at 7 k-points) and 14 s (bands at 39 k-points) on 4 vCPUs (AMD EPYC).", "r²SCAN+SOC single point with band energies, 2 runs (15 atoms, 36 k-points): 8 s (bands at 8 k-points) and 13 s (with a search for the band edges over many further k-points) on 16 vCPUs (AMD EPYC).", "Together these used 9.5 vCPU-minutes."]}}